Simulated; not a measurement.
{"formula": "Sr4TeSe3", "space_group": "P2/c", "property": "electric field gradients and quadrupole couplings", "method": {"name": "r²SCAN+rVV10", "program": "dft", "known_error": "In our tests on 74 crystals, 83 quadrupole couplings of various elements lay typically 10% from the measured ones, and within 25% four times in five, though small ones can be far off."}, "notes": ["The gradients are for atoms at rest. Vzz is the tensor's principal value of largest size. A coupling is the size of eQVzz/h, for the isotope's tabulated quadrupole moment Q (Stone, IAEA, INDC(NDS)-0833, 2021). A site's number counts its element's sites in the structure's order.", "Spin–orbit coupling is left out, which can move the gradients at and beside Te. In our tests it moved some heavy elements' by next to nothing, and Bi's in Bi₂Se₃ by over half.", "The remaining notes are on the crystal's structure and ground state.", "The gap in r²SCAN+rVV10 is typically 20 to 30% too narrow, by our tests.", "With spin–orbit coupling a gap in r²SCAN+rVV10 is usually too narrow, so it needn't be nearer the real one than the gap without."], "caution": "Some of these results are doubtful; see the notes after them.", "values": {"sites": {"Sr1": {"Vzz_1e21_V_per_m2": -1.25, "asymmetry": 0.41, "Vzz_axis": "along its bonds to Se and Te", "isotope": "87Sr", "quadrupole_coupling_size_MHz": 9.21, "highest_NQR_line_MHz": 1.51}, "Sr2": {"Vzz_1e21_V_per_m2": 1.38, "asymmetry": 0.43, "Vzz_axis": "towards a neighbouring Se", "isotope": "87Sr", "quadrupole_coupling_size_MHz": 10.2, "highest_NQR_line_MHz": 1.67}, "Te": {"Vzz_1e21_V_per_m2": 1.42, "asymmetry": 0.68}, "Se1": {"Vzz_1e21_V_per_m2": 1.56, "asymmetry": 0.2}, "Se2": {"Vzz_1e21_V_per_m2": -1.97, "asymmetry": 0.98}, "Se3": {"Vzz_1e21_V_per_m2": 1.79, "asymmetry": 0.19}}}, "structure": {"cell": {"a": 7.779, "b": 8.989, "c": 7.776, "beta": 109.5}, "sites": [["Sr", "4g", 0.2522, 0.1184, 0.0073], ["Sr", "4g", 0.2626, 0.3679, 0.4981], ["Te", "2e", 0, 0.6256, 0.25], ["Se", "2e", 0, 0.1233, 0.25], ["Se", "2f", 0.5, 0.3731, 0.25], ["Se", "2f", 0.5, 0.8769, 0.25]], "relaxed_in": "r²SCAN+rVV10", "starting_structure": "a calculated one from the Alexandria database"}, "ground_state": {"method": "r²SCAN+rVV10", "program": "dft", "energy_above_hull_meV_per_atom": 17, "magnetic_order": "none"}, "notes_on_the_results": {"notes": ["Where the asymmetry is near 1, Vzz's sign and axis say little."]}, "run_times": {"this_property": ["r²SCAN+rVV10 single point with electric field gradients (16 atoms, 72 k-points): 15 s on 16 vCPUs (AMD EPYC)."]}}